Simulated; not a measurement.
{"formula": "La11Fe4Ga9", "space_group": "Cmmm", "property": "electric field gradients and quadrupole couplings", "method": {"name": "r²SCAN", "program": "dft", "known_error": "In our tests on 74 crystals, none a known magnet or with a U, 83 quadrupole couplings lay typically 10% from the measured ones, but small ones can be far off, and in four salts with nearly degenerate d orbitals Fe's Mössbauer splittings were mostly 1.6 to 3 times too large."}, "notes": ["The gradients are for atoms at rest. Vzz is the tensor's principal value of largest size. A coupling is the size of eQVzz/h, for the isotope's tabulated quadrupole moment Q (Stone, IAEA, INDC(NDS)-0833, 2021). A site's number counts its element's sites in the structure's order.", "The gradients are those of the magnetic state, whose order, uneven filling of the orbitals or slight distortion can give a site a gradient or an asymmetry that the structure's symmetry forbids. Where it makes a site's atoms differ, the largest is given. An NQR line leaves out the hyperfine field of that order, which would split it.", "The remaining notes are on the crystal's structure and ground state.", "r²SCAN puts the magnetic metals Cr, Fe and Co too low in energy beside many of their compounds, so one that has been made can seem unstable, most of all where that element is among its competing phases.", "r²SCAN can give a metal moments that are too large, or that the real one lacks, and can choose the wrong order."], "caution": "Some of these results are doubtful; see the notes after them.", "values": {"sites": {"La1": {"Vzz_1e21_V_per_m2": 16.6, "asymmetry": 0.12, "isotope": "139La", "quadrupole_coupling_size_MHz": 82.6, "highest_NQR_line_MHz": 17.7}, "La2": {"Vzz_1e21_V_per_m2": 2.17, "asymmetry": 0.67, "isotope": "139La", "quadrupole_coupling_size_MHz": 10.8, "highest_NQR_line_MHz": 2.2}, "La3": {"Vzz_1e21_V_per_m2": 14.7, "asymmetry": 0.21, "isotope": "139La", "quadrupole_coupling_size_MHz": 73.1, "highest_NQR_line_MHz": 15.6}, "La4": {"Vzz_1e21_V_per_m2": 3.38, "asymmetry": 0.08, "isotope": "139La", "quadrupole_coupling_size_MHz": 16.8, "highest_NQR_line_MHz": 3.6}, "La5": {"Vzz_1e21_V_per_m2": -11.4, "asymmetry": 0.11, "isotope": "139La", "quadrupole_coupling_size_MHz": 56.6, "highest_NQR_line_MHz": 12.1}, "Fe": {"Vzz_1e21_V_per_m2": 1.17, "asymmetry": 0.46}, "Ga1": {"Vzz_1e21_V_per_m2": 2.44, "asymmetry": 0.32, "Vzz_axis": "along c", "isotope": "69Ga", "quadrupole_coupling_size_MHz": 10.1, "highest_NQR_line_MHz": 5.14}, "Ga2": {"Vzz_1e21_V_per_m2": -5.02, "asymmetry": 0.95, "Vzz_axis": "towards a neighbouring Fe", "isotope": "69Ga", "quadrupole_coupling_size_MHz": 20.8, "highest_NQR_line_MHz": 11.8}, "Ga3": {"Vzz_1e21_V_per_m2": -5.27, "asymmetry": 0.62, "Vzz_axis": "towards a neighbouring Fe", "isotope": "69Ga", "quadrupole_coupling_size_MHz": 21.8, "highest_NQR_line_MHz": 11.6}}}, "structure": {"cell": {"a": 14.159, "b": 21.325, "c": 3.916}, "sites": [["La", "2a", 0, 0, 0], ["La", "4g", 0.3106, 0, 0], ["La", "4i", 0, 0.1689, 0], ["La", "4i", 0, 0.3758, 0], ["La", "8p", 0.238, 0.1731, 0], ["Fe", "8q", 0.1586, 0.3956, 0.5], ["Ga", "2c", 0.5, 0, 0.5], ["Ga", "8q", 0.0981, 0.2733, 0.5], ["Ga", "8q", 0.1554, 0.0677, 0.5]], "relaxed_in": "r²SCAN", "starting_structure": "a guess, made by putting other elements into a known structure and scaling its cell"}, "ground_state": {"method": "r²SCAN", "program": "dft", "energy_above_hull_meV_per_atom": 185, "magnetic_order": "antiferromagnetic"}, "notes_on_the_results": {"notes": ["By Löwdin's projections, Ga1's p orbital along the axis of Vzz holds 0.71 electrons, and the two across it 0.83 each on average; Ga2's p orbital along the axis of Vzz holds 0.84 electrons, and the two across it 0.71 each on average; Ga3's p orbital along the axis of Vzz holds 0.84 electrons, and the two across it 0.71 each on average. These counts move charge from anions to cations, so they compare only between sites with like neighbours, and to about 0.03 electron. In our tests an imbalance of under 0.2 electron followed the gradient poorly.", "At La1, La2, La3, La4, La5 and Fe, a coarser mesh of k-points may change the gradient by up to a quarter, or by 0.04 × 10²¹ V/m² where it is small.", "Where the asymmetry is near 1, Vzz's sign and axis say little."]}, "run_times": {"this_property": ["r²SCAN single point with electric field gradients, 2 runs (24 atoms, spin-polarised): 3.4 min (168 k-points) and 13 min (330 k-points) on 16 vCPUs (Intel Xeon).", "r²SCAN single point (24 atoms, 168 k-points, spin-polarised): 3.5 min on 16 vCPUs (Intel Xeon).", "Together these used 5.3 vCPU-hours."]}}